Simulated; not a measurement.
{"formula": "RbKReBr6", "space_group": "P-31c", "property": "electric field gradients and quadrupole couplings", "method": {"name": "r²SCAN+rVV10", "program": "dft", "known_error": "In our tests on 74 crystals, none a known magnet or with a U, 83 quadrupole couplings lay typically 10% from the measured ones, but small ones can be far off, and in four salts with nearly degenerate d orbitals Fe's Mössbauer splittings were mostly 1.6 to 3 times too large."}, "notes": ["The gradients are for atoms at rest. Vzz is the tensor's principal value of largest size. A coupling is the size of eQVzz/h, for the isotope's tabulated quadrupole moment Q (Stone, IAEA, INDC(NDS)-0833, 2021). The gradients are calculated with harder PAW data than usual, which can change the gradients at elements other than Re by about a tenth.", "Spin–orbit coupling is left out, which can move the gradients at and beside Re. In our tests it moved some heavy elements' by next to nothing, and Bi's in Bi₂Se₃ by over half.", "The gradients are those of the magnetic state, whose order, uneven filling of the orbitals or slight distortion can give a site a gradient or an asymmetry that the structure's symmetry forbids. Where it makes a site's atoms differ, the largest is given. An NQR line leaves out the hyperfine field of that order, which would split it.", "The remaining notes are on the crystal's structure and ground state.", "Without a U, the gap in r²SCAN+rVV10 of a compound with moments on an open d shell can be several times too narrow.", "With spin–orbit coupling a gap in r²SCAN+rVV10 is usually too narrow, so it needn't be nearer the real one than the gap without.", "The magnetic orders were compared without spin–orbit coupling, which is strong on Re, and can change which is lowest.", "r²SCAN+rVV10 can choose the wrong magnetic order, or give one to a crystal that really has none."], "structure": {"cell": {"a": 8.005, "c": 11.42}, "sites": [["Rb", "2c", "1/3", "2/3", 0.25], ["K", "2b", 0, 0, 0], ["Re", "2d", "2/3", "1/3", 0.25], ["Br", "12i", 0.0812, 0.4065, 0.6217]], "relaxed_in": "r²SCAN+rVV10", "starting_structure": "a calculated one from the Alexandria database"}, "values": {"sites": {"Rb": {"Vzz_1e21_V_per_m2": 2.67, "asymmetry": 0.0, "isotope": "87Rb", "quadrupole_coupling_size_MHz": 8.63, "highest_NQR_line_MHz": 4.32}, "K": {"Vzz_1e21_V_per_m2": 0.84, "asymmetry": 0.0, "isotope": "39K", "quadrupole_coupling_size_MHz": 1.22, "highest_NQR_line_MHz": 0.611}, "Re": {"Vzz_1e21_V_per_m2": -0.189, "asymmetry": 0.0, "Vzz_axis": "along c", "isotope": "187Re", "quadrupole_coupling_size_MHz": 8.88, "highest_NQR_line_MHz": 2.66}, "Br": {"Vzz_1e21_V_per_m2": 34.0, "asymmetry": 0.15, "isotope": "79Br", "quadrupole_coupling_size_MHz": 254, "highest_NQR_line_MHz": 128}}}, "ground_state": {"method": "r²SCAN+rVV10", "program": "dft", "energy_above_hull_meV_per_atom": 98, "magnetic_order": "antiferromagnetic"}, "notes_on_the_results": {"notes": ["By Löwdin's projections, Re's d orbitals hold 5.39 electrons, and dxy + dx²−y² − (dxz + dyz)/2 − dz² is 0.00, with z along the axis of Vzz. These counts move charge from anions to cations, so they compare only between sites with like neighbours, and to about 0.03 electron. A positive imbalance makes Vzz more positive, but uneven p orbitals, which aren't counted, often outweigh it."]}, "run_times": {"this_property": ["r²SCAN+rVV10 single point with electric field gradients (18 atoms, 81 k-points, spin-polarised, 800 eV cutoff): 4.4 min on 16 vCPUs (Intel Xeon).", "r²SCAN+rVV10 single point (18 atoms, 81 k-points, spin-polarised): 71 s on 16 vCPUs (Intel Xeon).", "Together these used 89 vCPU-minutes."]}}